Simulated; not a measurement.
{"formula": "GaN", "space_group": "F-43m", "property": "Raman spectrum", "method": {"name": "harmonic modes at Γ, from force constants, Born charges and Raman tensors by perturbation theory in r²SCAN, with Placzek's formula for a powder's areas at 532 nm and 300 K, off resonance", "program": "The DFT code, with our own scripts for the modes, their symmetries and their areas", "known_error": "In our tests on 40 insulators, half of 110 measured Raman lines were met within 1.4%, and nine in ten within 7%; the line of largest area was the one that is measured strongest in 8 of 10 crystals (whose spectra we took from memory), and no efficiency was set against a measured one."}, "notes": ["The remaining notes are on the crystal's structure and ground state.", "The gap in r²SCAN is typically 20 to 30% too narrow, by our tests."], "caution": "Some of these results are doubtful; see the notes after them.", "structure": {"cell": {"a": 4.498}, "sites": [["Ga", "4a", 0, 0, 0], ["N", "4c", 0.25, 0.25, 0.25]], "relaxed_in": "r²SCAN", "starting_structure": "a calculated one from the Open Quantum Materials Database"}, "values": {"lines_allowed_by_symmetry": 1, "strongest_line_cm-1": 546, "strongest_line_percent_of_area": 100, "strongest_line_efficiency_1e-9_per_cm_per_sr": 86, "total_efficiency_1e-9_per_cm_per_sr": 86, "lines": [{"frequency_cm-1": 546, "symmetry": "T2", "area_percent_of_strongest": 100, "kinetic_energy_and_motion": "N 83%, Ga 17%"}], "optical_modes_by_where_symmetry_allows_them": {"Raman and infrared": "T2"}, "mean_electronic_permittivity": 5.5}, "measured": ["Measured: electronic permittivity 5.35 (zinc blende, single crystal, 300 K)."], "ground_state": {"method": "r²SCAN", "program": "dft", "energy_above_hull_meV_per_atom": 7, "magnetic_order": "none"}, "notes_on_the_results": {"notes": ["With a least direct gap of only 2.17 eV in r²SCAN, the Raman strengths are rough, and in our test a gap of 1.2 eV gave ZnO the wrong strongest line. They grow fast as a gap narrows, so any error in the gap shows in them, and a laser of 2.33 eV that is near the real gap, or above it, gives other strengths, by resonance.", "Polar modes are given at their transverse frequencies, with only the Raman area that is scattered within about 15 cm⁻¹ of those. Their longitudinal and oblique waves scatter at other frequencies, up to 734 cm⁻¹, and are left out of the lines, the total and the shares.", "A separate calculation of its harmonic spectrum, by frozen waves, found no imaginary mode at its own wavevectors.", "The remaining notes are on the crystal's structure and ground state.", "The crystal lies 7 meV per atom above another structure of this formula, one from the Materials Project in space group P6_3mc."]}, "run_times": {"this_property": ["r²SCAN DFPT Γ-point phonons, permittivity and Born charges with their ground state (2 atoms, 9×9×9 k-mesh, further k-points of its own for the field's response): 14 s on 4 vCPUs (Intel Xeon Platinum 8124M).", "r²SCAN DFPT Raman tensors and χ⁽²⁾ with their ground state (2 atoms, 7×7×7 k-mesh, 12×12×12 k-mesh for the density and further k-points of its own for the field's response): 10 s on 16 vCPUs (AMD EPYC).", "Together these used 3.6 vCPU-minutes."]}}